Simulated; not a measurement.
{"formula": "Na2CaGe6O14", "space_group": "C2", "property": "electric field gradients and quadrupole couplings", "method": {"name": "r²SCAN", "program": "dft", "known_error": "In our tests on 74 crystals, 83 quadrupole couplings of various elements lay typically 10% from the measured ones, and within 25% four times in five, though small ones can be far off."}, "notes": ["The gradients are for atoms at rest. Vzz is the tensor's principal value of largest size. A coupling is the size of eQVzz/h, for the isotope's tabulated quadrupole moment Q (Stone, IAEA, INDC(NDS)-0833, 2021). A site's number counts its element's sites in the structure's order.", "The remaining notes are on the crystal's structure and ground state.", "The gap in r²SCAN is typically 20 to 30% too narrow, by our tests."], "structure": {"cell": {"a": 14.053, "b": 8.228, "c": 4.851, "beta": 90.16}, "sites": [["Na", "4c", 0.2102, 0, -0.0025], ["Ca", "2a", 0, 0.6283, 0], ["Ge", "2a", 0, 0.2079, 0], ["Ge", "2b", 0, 0.9674, 0.5], ["Ge", "4c", 0.1235, 0.3365, 0.5047], ["Ge", "4c", 0.1642, 0.7123, 0.5217], ["O", "4c", 0.0443, 0.3806, 0.2338], ["O", "4c", 0.0641, 0.0622, 0.237], ["O", "4c", 0.0736, 0.8288, 0.6859], ["O", "4c", 0.1077, 0.1936, 0.7671], ["O", "4c", 0.1461, 0.5211, 0.6867], ["O", "4c", 0.1537, 0.706, 0.1758], ["O", "4c", 0.2314, 0.2941, 0.3315]], "relaxed_in": "r²SCAN", "starting_structure": "a calculated one from the Materials Project"}, "values": {"sites": {"Na": {"Vzz_1e21_V_per_m2": 0.71, "asymmetry": 0.73, "Vzz_axis": "at 60° to its shortest bond (to O)", "isotope": "23Na", "quadrupole_coupling_size_MHz": 1.78, "highest_NQR_line_MHz": 0.969}, "Ca": {"Vzz_1e21_V_per_m2": 3.56, "asymmetry": 0.65, "isotope": "43Ca", "quadrupole_coupling_size_MHz": 3.51, "highest_NQR_line_MHz": 0.719}, "Ge1": {"Vzz_1e21_V_per_m2": -2.67, "asymmetry": 0.44, "isotope": "73Ge", "quadrupole_coupling_size_MHz": 12.7, "highest_NQR_line_MHz": 2.08}, "Ge2": {"Vzz_1e21_V_per_m2": -8.25, "asymmetry": 0.78, "isotope": "73Ge", "quadrupole_coupling_size_MHz": 39.1, "highest_NQR_line_MHz": 6.18}, "Ge3": {"Vzz_1e21_V_per_m2": -7.37, "asymmetry": 0.42, "isotope": "73Ge", "quadrupole_coupling_size_MHz": 34.9, "highest_NQR_line_MHz": 5.74}, "Ge4": {"Vzz_1e21_V_per_m2": -9.92, "asymmetry": 0.25, "isotope": "73Ge", "quadrupole_coupling_size_MHz": 47.0, "highest_NQR_line_MHz": 7.79}, "O1": {"Vzz_1e21_V_per_m2": 10.6, "asymmetry": 0.67, "isotope": "17O", "quadrupole_coupling_size_MHz": 6.56, "highest_NQR_line_MHz": 1.83}, "O2": {"Vzz_1e21_V_per_m2": 11.1, "asymmetry": 0.66, "isotope": "17O", "quadrupole_coupling_size_MHz": 6.87, "highest_NQR_line_MHz": 1.92}, "O3": {"Vzz_1e21_V_per_m2": 9.52, "asymmetry": 0.73, "isotope": "17O", "quadrupole_coupling_size_MHz": 5.89, "highest_NQR_line_MHz": 1.63}, "O4": {"Vzz_1e21_V_per_m2": 11.1, "asymmetry": 0.62, "isotope": "17O", "quadrupole_coupling_size_MHz": 6.86, "highest_NQR_line_MHz": 1.93}, "O5": {"Vzz_1e21_V_per_m2": 9.96, "asymmetry": 0.49, "isotope": "17O", "quadrupole_coupling_size_MHz": 6.17, "highest_NQR_line_MHz": 1.77}, "O6": {"Vzz_1e21_V_per_m2": 10.1, "asymmetry": 0.12, "isotope": "17O", "quadrupole_coupling_size_MHz": 6.24, "highest_NQR_line_MHz": 1.87}, "O7": {"Vzz_1e21_V_per_m2": 10.6, "asymmetry": 0.59, "isotope": "17O", "quadrupole_coupling_size_MHz": 6.54, "highest_NQR_line_MHz": 1.85}}}, "ground_state": {"method": "r²SCAN", "program": "dft", "energy_above_hull_meV_per_atom": 11, "magnetic_order": "none"}, "run_times": {"this_property": ["r²SCAN single point with electric field gradients (23 atoms, 144 k-points): 21 s on 16 vCPUs (Intel Xeon)."]}}